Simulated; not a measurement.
{"formula": "BaUCuAs3", "space_group": "Cmcm", "property": "Bader charges", "method": {"name": "r²SCAN+rVV10, with Bader's analysis of the density", "program": "our DFT code", "known_error": "In our tests on over 100 crystals, our DFT code's and VASP's mean charges of an element differed by 0.01 e in the median, and by about 0.3 e at most, in perchlorates, where our DFT code's match a calculation with all the electrons."}, "notes": ["A Bader charge is not an oxidation state: in a salt it's usually smaller, and in an alloy it also counts how the atoms share the space.", "Our own script averages the atoms' charges, and gives any maximum of the density on a bond between two like atoms of a non-metal or metalloid to those atoms.", "The values leave out spin–orbit coupling.", "The remaining notes are on the crystal's structure and ground state.", "A partly filled 5f shell has several states in r²SCAN, and a calculation can end in one that is up to 0.1 eV per atom above the lowest, with another gap and another ranking of the magnetic orders. In our tests, r²SCAN's volumes for metals with moments on uranium ran from 4% too small to 7% too large.", "r²SCAN+rVV10 can choose the wrong magnetic order, or give one to a crystal that really has none."], "caution": "The crystal's structure or ground state is in some doubt; see the notes after the results.", "values": {"mean_charges_e": {"Ba": 1.36, "U": 1.68, "Cu": 0.1, "As": -1.05}, "mean_basin_volumes_Å3": {"Ba": 27.1, "U": 20.0, "Cu": 14.6, "As": 29.2}}, "structure": {"cell": {"a": 4.163, "b": 13.798, "c": 10.399}, "sites": [["Ba", "4c", 0, 0.2559, 0.25], ["U", "4a", 0, 0, 0], ["Cu", "4c", 0, 0.5332, 0.25], ["As", "4c", 0, 0.9385, 0.25], ["As", "8f", 0, 0.3732, 0.5535]], "relaxed_in": "r²SCAN+rVV10", "starting_structure": "a calculated one from the Alexandria database"}, "ground_state": {"method": "r²SCAN+rVV10", "program": "our DFT code", "energy_above_hull_meV_per_atom": 40, "magnetic_order": "antiferromagnetic"}, "notes_on_the_results": {"notes": ["The remaining notes are on the crystal's structure and ground state.", "The ground state's moments on uranium are the spins alone, without the orbital moments that spin–orbit coupling brings. The real moments on uranium, and their order, may be quite different, and in many such metals they vanish.", "Only some starts reach its moments, and DFT often gives such a metal moments that the real one lacks, so this one's may not be real.", "In r²SCAN+rVV10, a gap as narrow as this crystal's is often half the real one, or less.", "Spin–orbit coupling takes the ground state's largest spin moment from 0.70 to 0.31 μB."]}, "run_times": {"this_property": ["Our DFT code, r²SCAN+rVV10 single point with Bader charges (24 atoms, 72 k-points, spin-polarised): 6.6 min on 16 vCPUs (Intel Xeon)."]}}